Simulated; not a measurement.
{"material": "amorphous SiO₂/largely crystalline HfO₂ with an oxide layer of 50% Lu and 50% Ti", "family": "dipole layers between amorphous silica and largely crystalline hafnia", "design": {"dopant": "Lu", "codopant": "Ti", "share": 50}, "added_cations_1e14_per_cm2": {"Lu": 3.63, "Ti": 3.63}, "method": "Learned potentials made this structure. NEP89 quenched the two films, and PET-MAD relaxed them, and then, with every mass set to 25 u, melted the middle of the stack at 5000 K, held it at 3200 K for 4.5 ps, cooled it to 1400 K in 9 ps and then to 100 K, and relaxed it. r²SCAN at 500 eV (PAW, Γ point, dipole correction) then relaxed it for up to 12 steps, towards 0.12 eV/Å. Atoms tagged 0 stayed where the potentials put them, and those tagged 2 moved as one body. The undoped stacks' and crystalline oxides' values were calculated beforehand in the DFT code, with the same PAW files. A threshold shift is the vacuum step of a blank, which is the same stack with a layer of HfO₂, less this stack's.", "check_against_measurements": "This method missed its check: for six elements, differences between mean shifts were 0.32 V off, where 0.25 was allowed and predicting no change gives 0.44. That supports a large change's direction, and not its size. The other quantities are unchecked. No measured shift was compared for Lu. Measured with Ti alone, in other stacks: about +0.25 V for 1 nm of its oxide (Maeng et al., Applied Physics Letters 96, 082905, 2010).", "limits": "There is no silicon channel, gate metal or fixed charge, and the layer was put at the interface by hand. The potentials have no explicit long-range electrostatics. PET-MAD's energies favour large dipoles more than r²SCAN's do, so it probably exaggerates differences between layers. The slab's free faces can set its gap. The melt's height is fixed by an assumed volume for each oxide, which the added thickness mostly repeats.", "note": "This is one small glass. Its step scatters from glass to glass by 0.6 to 1.2 V, depending on the layer, so only the mean of many is a prediction. A state's shares are as the DFT code divides it among the atoms, and another division would give other shares.", "zero_of_the_shifts": "The blank only adds HfO₂ to HfO₂, which should shift nothing, yet its vacuum step lies 0.26 ± 0.05 V from that of the stack with no layer, for an unknown cause. So the zero of these shifts is unsure by about that much, and those from the blank were mostly more negative than the measured ones. This layer's mean shift is negative from the blank and positive from the stack with no layer, so the calculation doesn't show which way it moves a threshold.", "threshold_shift_of_all_cells_V": {"mean": -0.128, "standard_error": 0.069, "cells": 127, "mean_from_the_stack_with_no_layer": 0.135}, "r2SCAN": {"vacuum_step_hafnia_less_silica_eV": -0.815, "slab_gap_eV": 3.363, "highest_filled_state_shares": {"O": 0.95, "Si": 0.0, "Hf": 0.04, "Ti": 0.0, "Lu": 0.01}, "lowest_empty_state_shares": {"O": 0.21, "Si": 0.0, "Hf": 0.04, "Ti": 0.74, "Lu": 0.0}, "threshold_shift_V": -0.793, "largest_force_left_eV_per_angstrom": 0.213, "dopants": {"Lu": {"effective_coordination_number": 5.01, "oxygen_bond_angstrom": 2.193, "share_of_its_oxygens_on_Si": 0.43, "share_of_its_oxygens_on_Hf": 0.52}, "Ti": {"effective_coordination_number": 4.33, "oxygen_bond_angstrom": 1.878, "share_of_its_oxygens_on_Si": 0.11, "share_of_its_oxygens_on_Hf": 0.72}}, "Si_O_Si_bridges": 43, "oxygens_on_one_Si": 10, "O_O_bonds": 0}, "structure_from_the_learned_potentials": {"cell_angstrom": [10.5, 10.5, 29.0], "elements": "O O O Si O Si O Si O O O Si Si O Si O Si O O Si O O O Si Si O O O Si Si O Si O Si O Si O Si O Si O O Si O Si O O O O Si O O O O O O O O O O Si O Si O Si O O O O O Si O Hf Hf O Hf O O O O O O Hf O Hf Hf O Hf O Hf O O O O O Hf Hf Hf O O Hf O Hf O O O O Hf Hf O O O Hf O O O Hf O O Hf O O O Hf O O O O O O Hf O Hf O O O Hf O O Hf O O Hf O O O Ti Lu O O O Lu O O Lu O Ti Ti Lu O O O Ti O O O", "tags": "1110100110100011111010010000001110010101011001001011010100111100100011102221121221221211112211121112121211212121221211222122212121112122121212211111111111111111111111", "positions_angstrom": [[2.715, 5.81, 10.196], [6.531, 2.816, 14.469], [4.917, 0.244, 10.064], [3.048, 6.274, 8.641], [5.843, 5.786, 9.999], [3.704, 4.766, 6.176], [3.866, 1.414, 7.686], [8.097, 2.236, 14.354], [9.734, 5.537, 18.306], [5.513, 8.206, 5.561], [7.44, 6.229, 12.055], [8.765, 9.824, 6.494], [5.03, 0.634, 8.503], [2.208, 0.648, 5.737], [2.394, 9.327, 11.481], [6.29, 9.738, 12.42], [5.636, 7.177, 9.206], [9.672, 8.224, 12.509], [8.398, 1.592, 10.055], [8.962, 6.721, 6.685], [4.12, 6.504, 12.445], [8.94, 5.704, 7.965], [10.147, 10.12, 5.649], [2.637, 6.347, 11.731], [7.987, 1.631, 8.48], [7.657, 6.452, 5.714], [0.04, 3.918, 9.122], [5.44, 9.821, 7.612], [5.764, 9.775, 6.004], [8.961, 4.293, 8.761], [1.215, 10.091, 12.286], [5.367, 9.59, 11.099], [0.759, 1.393, 9.243], [3.611, 1.467, 6.086], [2.461, 5.691, 5.573], [4.539, 6.024, 13.972], [8.666, 0.412, 7.684], [9.007, 1.693, 11.542], [1.766, 6.825, 7.82], [0.977, 10.298, 9.263], [6.324, 6.992, 7.758], [8.084, 4.445, 10.119], [5.571, 3.24, 13.228], [6.371, 1.542, 8.553], [6.106, 6.777, 6.153], [9.178, 0.196, 12.111], [8.414, 3.063, 7.831], [5.112, 5.533, 5.75], [2.386, 9.871, 9.963], [1.471, 6.856, 6.211], [6.048, 8.377, 10.243], [10.356, 9.491, 10.137], [4.819, 0.511, 5.409], [1.774, 5.441, 12.822], [8.879, 8.308, 7.09], [6.14, 3.917, 11.872], [3.632, 4.993, 7.796], [3.628, 3.132, 5.763], [1.952, 7.789, 11.636], [10.382, 2.543, 11.442], [10.229, 9.527, 11.788], [3.939, 9.455, 11.961], [1.202, 9.896, 6.156], [1.726, 8.403, 5.676], [6.918, 5.12, 11.052], [1.096, 9.805, 7.76], [4.09, 7.516, 8.839], [7.354, 10.024, 5.677], [9.428, 2.537, 17.953], [2.216, 3.104, 10.696], [0.786, 2.797, 10.079], [10.402, 6.494, 5.943], [4.092, 9.445, 23.157], [9.349, 9.44, 23.169], [5.239, 0.692, 23.591], [2.982, 9.278, 19.381], [1.825, 4.174, 19.949], [0.312, 2.44, 21.772], [6.693, 9.816, 17.787], [5.564, 5.944, 21.772], [5.235, 4.194, 23.586], [1.567, 2.393, 17.865], [4.088, 5.941, 23.156], [8.095, 2.44, 21.586], [3.793, 7.059, 16.917], [1.43, 0.692, 22.054], [4.481, 4.369, 13.807], [0.247, 0.748, 18.214], [6.601, 2.124, 17.862], [8.162, 6.278, 19.396], [0.315, 9.441, 21.774], [8.09, 5.943, 21.585], [1.605, 0.827, 19.896], [9.386, 7.888, 19.519], [1.219, 7.824, 15.977], [1.424, 7.69, 22.05], [5.734, 3.993, 17.932], [2.915, 2.491, 19.373], [4.091, 7.566, 19.082], [2.798, 0.696, 23.53], [0.876, 6.211, 14.807], [10.492, 7.686, 23.584], [3.102, 5.8, 19.604], [5.234, 7.692, 23.587], [3.634, 0.8, 15.858], [6.855, 0.658, 20.014], [8.053, 0.692, 23.547], [9.572, 4.189, 16.706], [4.089, 2.441, 23.159], [1.69, 7.575, 19.958], [2.838, 5.938, 21.567], [1.107, 0.624, 16.168], [1.426, 4.19, 22.052], [2.843, 9.452, 21.569], [4.385, 4.202, 19.472], [5.57, 9.444, 21.777], [8.019, 2.19, 19.426], [9.341, 6.1, 15.358], [2.795, 4.193, 23.525], [9.346, 2.437, 23.169], [0.31, 5.939, 21.769], [6.886, 7.756, 19.991], [8.049, 7.692, 23.542], [6.68, 4.192, 22.068], [10.492, 4.188, 23.586], [7.172, 4.221, 19.585], [2.842, 2.439, 21.568], [1.386, 9.448, 18.133], [2.796, 7.694, 23.519], [4.024, 0.54, 19.031], [8.012, 9.46, 19.35], [2.909, 9.324, 14.422], [9.344, 5.938, 23.168], [9.199, 9.861, 17.439], [8.049, 4.191, 23.542], [8.098, 9.449, 21.586], [5.19, 0.668, 17.343], [10.496, 0.689, 23.589], [2.307, 6.124, 17.784], [6.684, 0.693, 22.071], [7.62, 7.133, 17.537], [5.569, 2.442, 21.778], [6.679, 7.693, 22.069], [4.107, 2.715, 17.41], [5.203, 5.753, 17.149], [2.0, 2.671, 14.553], [2.184, 9.582, 15.98], [2.626, 3.32, 12.717], [7.51, 4.652, 16.724], [4.507, 2.033, 12.936], [8.303, 0.757, 14.99], [7.642, 8.045, 12.993], [5.961, 6.576, 14.528], [7.834, 8.329, 15.138], [0.437, 7.412, 18.153], [9.167, 3.195, 15.026], [2.379, 2.104, 16.152], [7.781, 9.879, 16.114], [4.612, 0.051, 13.964], [3.308, 6.401, 14.991], [0.928, 4.732, 15.953], [3.704, 9.088, 17.093], [7.51, 6.425, 15.96], [5.965, 10.432, 15.552], [9.34, 0.612, 19.667], [8.14, 2.339, 12.719]]}, "structure_after_r2SCAN": {"cell_angstrom": [10.5, 10.5, 29.0], "elements": "O O O Si O Si O Si O O O Si Si O Si O Si O O Si O O O Si Si O O O Si Si O Si O Si O Si O Si O Si O O Si O Si O O O O Si O O O O O O O O O O Si O Si O Si O O O O O Si O Hf Hf O Hf O O O O O O Hf O Hf Hf O Hf O Hf O O O O O Hf Hf Hf O O Hf O Hf O O O O Hf Hf O O O Hf O O O Hf O O Hf O O O Hf O O O O O O Hf O Hf O O O Hf O O Hf O O Hf O O O Ti Lu O O O Lu O O Lu O Ti Ti Lu O O O Ti O O O", "tags": "1110100110100011111010010000001110010101011001001011010100111100100011102221121221221211112211121112121211212121221211222122212121112122121212211111111111111111111111", "positions_angstrom": [[2.653, 5.791, 10.149], [6.537, 3.111, 14.449], [4.923, 0.306, 10.062], [3.048, 6.274, 8.641], [5.88, 5.84, 9.987], [3.704, 4.766, 6.176], [3.866, 1.414, 7.686], [8.091, 2.529, 14.257], [9.682, 6.015, 17.955], [5.513, 8.206, 5.561], [7.735, 6.468, 11.76], [8.765, 9.824, 6.494], [5.03, 0.634, 8.503], [2.208, 0.648, 5.737], [2.462, 9.529, 11.379], [6.348, 9.879, 12.334], [5.644, 7.212, 9.193], [9.977, 8.221, 12.674], [8.351, 1.478, 10.052], [8.962, 6.721, 6.685], [4.103, 6.667, 12.172], [8.94, 5.704, 7.965], [10.147, 10.12, 5.649], [2.582, 6.559, 11.573], [7.987, 1.631, 8.48], [7.657, 6.452, 5.714], [0.04, 3.918, 9.122], [5.44, 9.821, 7.612], [5.764, 9.775, 6.004], [8.961, 4.293, 8.761], [1.28, 10.232, 12.237], [5.42, 9.647, 11.05], [0.642, 1.434, 9.15], [3.611, 1.467, 6.086], [2.461, 5.691, 5.573], [4.591, 6.394, 13.72], [8.666, 0.412, 7.684], [8.937, 1.591, 11.539], [1.766, 6.825, 7.82], [0.962, 10.37, 9.231], [6.324, 6.992, 7.758], [8.09, 4.41, 10.105], [5.574, 3.569, 13.238], [6.371, 1.542, 8.553], [6.106, 6.777, 6.153], [9.142, 0.068, 12.128], [8.414, 3.063, 7.831], [5.112, 5.533, 5.75], [2.429, 10.168, 9.908], [1.471, 6.856, 6.211], [6.068, 8.445, 10.178], [10.421, 9.507, 10.161], [4.819, 0.511, 5.409], [1.672, 5.779, 12.674], [8.879, 8.308, 7.09], [6.269, 4.229, 11.964], [3.632, 4.993, 7.796], [3.628, 3.132, 5.763], [1.972, 8.001, 11.305], [10.299, 2.447, 11.415], [10.347, 9.542, 11.812], [3.991, 9.514, 11.898], [1.202, 9.896, 6.156], [1.726, 8.403, 5.676], [7.043, 5.28, 10.995], [1.096, 9.805, 7.76], [4.09, 7.516, 8.839], [7.354, 10.024, 5.677], [9.39, 2.986, 17.632], [2.141, 3.091, 10.682], [0.713, 2.773, 10.079], [10.402, 6.494, 5.943], [4.003, 9.91, 22.812], [9.26, 9.905, 22.824], [5.15, 1.157, 23.246], [2.942, 9.687, 19.023], [1.698, 4.616, 19.595], [0.224, 2.905, 21.427], [6.638, 10.257, 17.559], [5.476, 6.409, 21.427], [5.146, 4.66, 23.241], [1.507, 2.865, 17.522], [3.999, 6.406, 22.811], [8.006, 2.905, 21.241], [3.836, 7.526, 16.634], [1.341, 1.157, 21.709], [4.512, 4.729, 13.794], [0.179, 1.207, 17.912], [6.537, 2.6, 17.556], [8.114, 6.714, 19.095], [0.227, 9.907, 21.429], [8.001, 6.409, 21.24], [1.512, 1.327, 19.549], [9.338, 8.292, 19.293], [0.91, 8.362, 15.529], [1.336, 8.156, 21.705], [5.674, 4.455, 17.611], [2.838, 2.959, 19.032], [4.053, 7.955, 18.778], [2.71, 1.162, 23.185], [0.422, 6.83, 14.311], [10.403, 8.151, 23.239], [2.877, 6.275, 19.238], [5.146, 8.157, 23.242], [3.644, 1.26, 15.546], [6.791, 1.128, 19.682], [7.964, 1.157, 23.202], [9.558, 4.642, 16.378], [4.0, 2.906, 22.814], [1.607, 8.041, 19.593], [2.749, 6.403, 21.222], [1.047, 1.052, 15.848], [1.337, 4.655, 21.707], [2.755, 9.918, 21.224], [4.256, 4.764, 19.059], [5.481, 9.91, 21.432], [7.954, 2.649, 19.096], [9.007, 6.508, 14.889], [2.706, 4.658, 23.18], [9.258, 2.903, 22.824], [0.221, 6.404, 21.424], [6.819, 8.202, 19.661], [7.961, 8.158, 23.197], [6.591, 4.658, 21.723], [10.403, 4.654, 23.242], [7.062, 4.675, 19.283], [2.753, 2.905, 21.223], [1.352, 9.914, 17.799], [2.707, 8.159, 23.174], [3.944, 0.983, 18.716], [7.975, 9.881, 19.086], [2.898, 9.728, 14.2], [9.255, 6.403, 22.823], [9.209, 10.107, 17.254], [7.96, 4.656, 23.197], [8.01, 9.915, 21.241], [5.146, 1.136, 17.064], [10.407, 1.154, 23.244], [2.244, 6.68, 17.361], [6.595, 1.158, 21.726], [7.59, 7.591, 17.279], [5.48, 2.907, 21.433], [6.59, 8.158, 21.724], [4.057, 3.159, 17.115], [5.35, 6.239, 16.657], [1.865, 3.152, 14.332], [2.031, 9.964, 15.678], [2.66, 3.698, 12.572], [7.498, 5.026, 16.496], [4.515, 2.395, 12.851], [8.386, 1.154, 15.033], [7.719, 8.197, 12.898], [6.079, 6.947, 14.046], [7.727, 8.732, 14.959], [0.272, 7.958, 17.761], [9.158, 3.602, 14.704], [2.348, 2.493, 15.862], [7.733, 10.217, 15.958], [4.639, 0.373, 13.759], [3.485, 7.002, 14.712], [0.732, 5.401, 15.531], [3.616, 9.52, 16.813], [7.286, 6.761, 15.771], [5.961, 10.824, 15.33], [9.273, 1.078, 19.344], [8.013, 2.271, 12.648]]}, "run_times": ["melt and quench of 2 cells with the learned potential PET-MAD, 64 runs (166 atoms): 2,174 to 5,168 s each on 4 vCPUs (AMD EPYC, Intel Xeon).", "r²SCAN relaxation, 128 runs (166 atoms): 127 to 1,199 s each on 16 vCPUs (AMD EPYC, Intel Xeon).", "HSE06 single point, 3 runs (166 atoms): 508 to 997 s each on 16 vCPUs (AMD EPYC, Intel Xeon)."]}